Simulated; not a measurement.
{"formula": "RbHgInBr4", "space_group": "C2/m", "property": "orbital make-up of the electronic states", "method": {"name": "r²SCAN+rVV10, with Löwdin's projections of the states", "program": "our DFT code", "known_error": "In our tests on 61 crystals, our DFT code and VASP agreed within 0.05 eV on a centre and 1 point on a share nine times in ten, but another choice of orbitals often changes a share by 10 to 60% of itself, and typically moves a centre by 0.1 eV, or by 0.3 for an early metal's d and 0.7 for a metal's p."}, "notes": ["Our DFT code projects the states on free atoms' orbitals, made orthogonal by Löwdin's method, and our own script averages over energy, so counts and shares are approximate.", "A shell's centre is the mean energy of the middle 80% of its filled states, over all its element's atoms, and its marks are the means around their 10% and 90% points. Its count includes its share of the bonds, so a formally empty shell has one too.", "Energies are from the valence-band top, and states are counted down to −17 eV. A shell may have gaps between its marks, so its centre is a mean and needn't be a level. Weight in a distant band can pull a mark far out, and the centre too.", "The shares of the highest filled and the lowest empty state are means over any states that are degenerate with them. Those within 0.3 eV can differ, since a flatter band nearby can outweigh that state.", "These states are calculated without spin–orbit coupling, which would split Br 4p, Hg 5d, In 5p and Rb 4p.", "The remaining notes are on the crystal's structure and ground state.", "The gap of a halide in r²SCAN+rVV10 is typically 25 to 35% too narrow, by our tests."], "caution": "Some of these results are doubtful; see the notes after them.", "structure": {"cell": {"a": 16.512, "b": 7.594, "c": 8.719, "beta": 107.17}, "sites": [["Rb", "4i", 0.1896, 0, 0.2244], ["Hg", "4i", 0.5095, 0, 0.8156], ["In", "4i", 0.1477, 0, 0.6917], ["Br", "4i", 0.0407, 0, 0.8447], ["Br", "4i", 0.2917, 0, 0.9039], ["Br", "8j", 0.1326, 0.2668, 0.5154]], "relaxed_in": "r²SCAN+rVV10", "starting_structure": "a calculated one from the Alexandria database"}, "values": {"filled_shells": {"Rb 4p": {"electrons_per_atom": 6.0, "centre_eV": -10.75, "lower_mark_eV": -10.8, "upper_mark_eV": -10.7}, "Hg 5d": {"electrons_per_atom": 10.0, "centre_eV": -4.57, "lower_mark_eV": -4.8, "upper_mark_eV": -4.3}, "In 5s": {"electrons_per_atom": 0.9, "centre_eV": -7.18, "lower_mark_eV": -15.4, "upper_mark_eV": -5.5}, "In 5p": {"electrons_per_atom": 1.5, "centre_eV": null, "lower_mark_eV": null, "upper_mark_eV": -3.0}, "Br 4p": {"electrons_per_atom": 5.4, "centre_eV": -2.74, "lower_mark_eV": -4.5, "upper_mark_eV": -1.9}}, "shares_within_0.3_eV_of_the_valence_band_top_percent": {"Br 4p": 13, "In 5p": 1, "In 5s": 1, "the rest": 85}, "shares_within_0.3_eV_of_the_conduction_band_bottom_percent": {"In 5s": 44, "Br 4p": 36, "In 5p": 1, "the rest": 19}, "shares_of_the_highest_filled_state_percent": {"Br 4p": 18, "In 5p": 2, "the rest": 80}, "shares_of_the_lowest_empty_state_percent": {"In 5s": 42, "Br 4p": 34, "the rest": 24}}, "ground_state": {"method": "r²SCAN+rVV10", "program": "our DFT code", "energy_above_hull_meV_per_atom": 82, "magnetic_order": "none"}, "notes_on_the_results": {"notes": ["Part of In 5p lies far down, among the s bands, which pull its lower mark down to −15.5 eV, and can pull its centre too, which comes out at −6.88 eV, so neither is given as a value.", "The highest energy at which Rb 4p holds most of the states is −10.69 eV, and the next band begins 4.30 eV above that.", "The rest of the states lies in shells that aren't named, such as most elements' outer s, or in no orbital, as between the atoms. At the valence-band top it is so large that the named shells are a poor description. Most metals' empty p shells aren't projected on, so their neighbours' counts and shares take in part of that weight.", "The remaining notes are on the crystal's structure and ground state.", "The crystal's relaxation moved far from the starting structure."]}, "run_times": {"this_property": ["Our DFT code, r²SCAN+rVV10 single point with density of states (14 atoms, 48 k-points, 448-point k-mesh for the density of states): 61 s on 16 vCPUs (Intel Xeon)."]}}